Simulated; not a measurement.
{"film": "Cu", "face": "Cu(111)", "precursor": "Cu(acac)2", "co_reactants": ["O2", "H2"], "abbreviations": {"Hacac": "acetylacetone (enol), C5H8O2", "acac": "acetylacetonate, C5H7O2"}, "about": "A calculated cycle of thermal atomic layer deposition (ALD), in growth on one face of the film itself, so it says nothing of nucleation on another material. Its values are calculated, and use a measurement only where they say so. The precursor and the process may never have been tried, and volatility wasn't calculated. * marks an adsorbed species, (g) a gas and (s) a solid. Formulas show which atoms are joined, and no multiple bonds.", "caveat": "In rev-vdW-DF2's tests of this slab with Cl, CO and an adatom, a finer k-mesh than the energies' moved an energy of adsorption by up to 0.02 eV (1.4%), a wider cell (where the site was the same) by 0.03 eV (2.2%), and more held layers by 0.04 eV (3.0%), where the percentages are of those energies' mean size.", "series": ["Thermal ALD on Cu(111) with O2 and then H2, in which the metal's precursor changes", "Thermal ALD on Cu(111) from Cu(acac)2, in which the co-reactant changes", "Thermal ALD from Cu(acac)2 and O2 and then H2, in which the film or its face changes"], "conditions": "Cu(acac)2 at 10 Pa for 2 s, then O2 at 100 Pa for 10 s, then H2 at 100 Pa for 10 s, each followed by 5 s in vacuum.", "method": {"slab": "The slab was cut from the crystal at rev-vdW-DF2's lattice (a = 3.608 Å), and is 6.2 Å thick, with its lowest 50% of atoms held.", "dft": "Plane-wave PAW DFT in our DFT code. Each adsorbed fragment and each step was calculated alone on a slab about 11 to 14 Å wide. Learned potentials proposed poses and paths, and rev-vdW-DF2 gave the structures and the adsorbates' harmonic vibrations. r²SCAN+rVV10, optB88-vdW and RPBE are single points on those. optB88-vdW is close kin to rev-vdW-DF2, so their agreement shows little. RPBE has no dispersion, and can leave a molecule unbound on those structures, which acts as a false barrier to its landing, so its kinetics means little for bulky precursors.", "network": "The steps were listed by rule: the loss of each ligand, the scissions of small fragments, chosen transfers of H and of ligands, and the ways to volatile products. A step outside that list may be faster. A metal complex or silane that any of our cycles doses is taken only in the pose in which it lands, even where a step makes it on the face. Some have a form that is lower by 0.2 to about 2 eV, so such a step can be far too slow. A larger ligand breaks down only by the one or two routes that a rough search with the learned potential PET-MAD found easiest, and takes H in one order. That choice matters: for one Ru precursor, adding other cycles' carbon fragments cut the growth 7 to 600 times, and the precursor's own deposition thousands of times.", "rates": "Harmonic transition-state theory, on the adsorbates' own modes less a saddle's lowest, with those under 50 cm⁻¹ raised to that, and ideal gases with their full entropy. There's no tunnelling, and equivalent paths count once. Diffusion and a molecule's landing in its adsorbed state are assumed to have no barrier. An atom joins or leaves a solid, with no barrier, as a bare adatom. On a flat face a lone one usually lies well above the solid, so the last ligand may leave more easily at a real step or island. A metal atom can also do so with one of the face's O, as at a kink, and in a further run with one halogen. Either can give etching, which may or may not be real. Where DFT's layers of a compound film's own elements, or of Al or Zn, gather into islands, atoms also pass straight between those and the solids, which can speed etching as well as growth, though a step's values are a lone adatom's. Other atoms first have to leave theirs.", "simulation": "Our own mean-field rate equations, with 15 sites a nm² and nothing fitted to measurements, ran from the clean face for up to 100 cycles. Residues can go on building up for thousands, so even a growth that isn't marked as still changing may later fall, or stop. By-products never return, one with a metal, Si or B but no C or H leaves no faster than its vapour pressure in that functional allows (where it isn't also a reactant, and the calculated solids and 100 Pa of O2 can make it up; RPBE's is often many powers of ten above the others', and can give false etching), and the face keeps its structure. In a cycle, residues stay on top and block the face, and a solid that their chemical potentials favour is only noted. The precursor was also run by itself, on the steps that all its cycles on this face share, and once more with its metal's carbides, nitrides, oxides and phosphides free to grow and one atomic layer of the film within reach. Any carbon of its own can also become graphite, with no barrier, in a third such run, and in no other. In those three its own O, and its N except on a nitride, are crowded as its other fragments are. No other solid has a surface of its own, so the model can miss the growth of an oxide that ends a real window. The cycles ended sooner only where they repeated exactly, or were very slow to integrate. Any others are marked as still changing if their deposit varied by over 5% plus 0.005 atoms a nm² in the last 30, unless they swing. A swing's mean can depend on the time steps. Bare foreign adatoms that are under 1e-20 a site name no solid, unless the face also holds islands of them, or bare carbon chains.", "crowding": "A fragment's binding weakens as in DFT's layers of it, or of one with the same two or more atoms other than H, and steeply beyond the densest, which a small cell can make too sharp for a large ligand. Any other, and NH3, is raised by the layer's spreading pressure times its van der Waals footprint, and if it's volatile by at most its binding. Any attraction in DFT's layers is left out, unless single atoms gather into islands. A gas with a calculated vapour pressure counts as volatile above 1e-4 Pa, a sharp switch that can itself start or stop the growth. Only this cycle's own layers lend their curves, so another cycle on this face may crowd the same fragment differently. A molecule that may lie on top of the layer takes almost no room, so one that evaporates slowly can pile up past a layer. A metal complex's saddle is raised as its reactants are, and any other by the mean of its two sides. There are no hydrogen bonds between unlike species, so NH3 and H2O are hindered too much. In 5678 of our rev-vdW-DF2 calculations of a fragment or a saddle in a layer of another, made after this rule was chosen, the mean rise was 0.52 eV, and 0.80 eV by this rule, whose mean error was 0.50 eV (77% of the rises' mean size). 40% of those layers were of O, CO, Cl or F, and 75% on pure metals. A full layer can jam, since a step's products need their whole size in it, which can give a false lack of growth. Growth can be very sensitive to those sizes: making one residue 7% smaller cut one cycle's a hundredfold, and giving fragments that differ only in H their own sizes, in place of one, moved some onsets by over 200 K, in several functionals alike. The model also assumes that H crowds only H, that bare metal atoms crowd only each other, that a co-reactant's own O, N, halogen, Si, B, Al or Zn species crowd only each other (but for O beside a halide or oxide precursor), and that all the rest crowd each other. In DFT's layers those groups do crowd each other. The assumption stands in for a real layer's defects and for reactions on top of it, so the groups' amounts can add up to more than a real face holds. One further run has a single group. Where a layer was calculated in two cells, and its lone fragment binds more strongly in the wider one than in the narrower, that gain is left out, as is any smaller repulsion."}, "checks_against_measurements": ["This model missed our pass mark against published processes (70% of each outcome right, and temperatures within 50 K, better than guessing their median and 75% in order). So did an earlier version, whose cases guided its changes. It ran at its own doses, on flat faces, and is fitted to no case, but wasn't built blind to any. Growth counted, self-limited or not, at any temperature that the paper tried, unless one foreign solid stayed favoured. The figures are rev-vdW-DF2's. Its new cases are too few for a pass. Of 6 processes that grew the metal, it grew it in 3, but all of those are just old cases with one more dose. In 6 that grew an oxide or a nitride, it grew no metal, but nothing else either. For 7 precursors, its temperatures of decomposition were a mean 219 K from the published ones (42% of the absolute temperature; +162 K with its sign), or 120 K (23%; +40 K) if their carbon can become graphite, against 85 K for guessing their median. Many of the published ones are only upper bounds, and one is disputed. On the old cases, which are no test of the changes, it grew the metal in 19 of the 24 that did (RPBE in 4, and rev-vdW-DF2 in 2 if every adsorbate crowds every other), and wrongly in 3 of the 11 that didn't. It was off by 78 K (16%; +58 K) in 18 lowest reported temperatures of growth, against 47 K for guessing, and by 267 K (50%; +255 K) in 8 of decomposition, or 126 K (24%; +37 K) with graphite, against 86 K. Temperatures outside 50 to 650 °C count as those ends, and without graphite 9 of the 15 precursors didn't decompose below 650 °C. Most of the processes that grew the metal burn the ligands of Ru, Rh or Ir, and none confirms the model's growth from a chloride, or of a silicide or an aluminide.", "The model also missed our pass mark on published processes for Co, Cu, Ni, Pt, W and four nitrides, with no silicide or aluminide among them. They were listed beforehand, but the model was then changed after runs on closely related cycles, and a few weren't calculated. In rev-vdW-DF2 it grew the metal in 13 of 15 that did (7 if every adsorbate crowds every other, and 4 in RPBE), though two of those were only a Cu precursor's own decomposition. The count stayed at 13 until more of nitrogen's steps were added, which made it 14, but that came after these results had been seen, so the gain is no test. It grew the metal in just 2 of 12 more that had been set aside as poorer tests. It grew a conducting nitride in 2 of 10 that did, and only from 450 °C. Of 28 that gave an oxide, another nitride or nothing, it wrongly grew the conductor in 11 (4 with that crowding), and nothing in 14. With O₂ or O₃ as the only co-reactant, all 12 processes of Co, Cu, Ni and W really gave oxides, but it gave the metal in 7. It was off by a mean 122 K (23% of the absolute temperature; +89 K with its sign) in 11 lowest reported temperatures of growth, most of all on the nitrides, against 79 K for guessing their median. In 11 temperatures of decomposition, many only bounds and none on Cu or Ni, it was off by 264 K (51%; +264 K), or 135 K (26%; +84 K) with graphite, against 66 K. Those figures count as 650 °C the 2 that didn't grow below that, and the 7 that didn't decompose (1 with graphite).", "Against the tabulated enthalpies of 26 whole reactions of 12 precursors (halides, carbonyls and RuO₄), for each molecule of precursor, the mean absolute error was 1.57 eV (47% of the mean size) in rev-vdW-DF2, 1.59 (47%) in r²SCAN+rVV10, 1.94 (57%) in optB88-vdW and 1.76 (52%) in RPBE. Every one was too far uphill in every method, so the methods' spread doesn't show this error. VASP repeated three of them in all but RPBE, and was a further 0.05 to 0.36 eV uphill (2% to 13% of the error). In rev-vdW-DF2, 93 differences between them of over 0.3 eV (5.1 on average) were 15% off, and 95% had the right sign. So rev-vdW-DF2 missed our pass mark (0.5 eV and 15%). For 3 that burn two precursors' ligands, the mean absolute error was 5.53 eV (8.9% of the mean size) in rev-vdW-DF2, 4.46 (7.1%) in r²SCAN+rVV10, 5.67 (9.1%) in optB88-vdW and 4.88 (7.8%) in RPBE. So rev-vdW-DF2 missed our pass mark (the same).", "Against 15 barriers of small molecules on Ru, Rh, Ir and NiAl, derived from measurements (three are those of functionals that match molecular beams, one of them RPBE), the mean absolute error was 0.41 eV (46% of the mean size) in rev-vdW-DF2, 0.50 (55%) in r²SCAN+rVV10, 0.35 (39%) in optB88-vdW and 0.16 (18%) in RPBE. On average rev-vdW-DF2 put the 7 from the gas 0.56 eV (77%) too low, the 5 splittings on the surface 0.29 eV (31%) too low and the 3 recombinations 0.28 eV (22%) too high. In rev-vdW-DF2, 29 differences between them of over 0.2 eV (0.87 on average) were 58% off, and 86% had the right sign. So rev-vdW-DF2 missed our pass mark (0.2 eV and 25%, with differences under 50% off and 85% right in sign). RPBE met it. Trends between faces are barely tested. No measured case had a halogen, a precursor or a large ligand, or was on Mo or a silicide.", "Against 9 binding energies of H, O and small molecules on Ru, Rh and Ir, derived from measurements, the mean absolute error was 0.33 eV (29% of the mean size) in rev-vdW-DF2, 0.49 (43%) in r²SCAN+rVV10, 0.33 (29%) in optB88-vdW and 0.29 (25%) in RPBE. In rev-vdW-DF2, all of them were too strong. RPBE's error is mostly that of NH₃ and two alkanes, which it binds too weakly or not at all. In rev-vdW-DF2, 7 differences between them of over 0.2 eV (0.61 on average) were 25% off, and 100% had the right sign. So rev-vdW-DF2 missed our pass mark (0.2 eV and 25%, with differences under 50% off and 85% right in sign). Trends between faces are barely tested. No measured case had a halogen, a precursor or a large ligand, or was on Mo or a compound."], "this_network": {"fragments": 82, "steps": {"with a saddle": 153, "with no saddle on their lowest proposed path": 1, "with an estimated top": 1}, "layers": 11}, "how_steps_are_given": "Each functional's list is the reaction energy and the barrier (electronic, in eV), and log10 of the rate constant per second at 200, 300 and 400 °C. All are for the bare face, and count from reactants that lie apart, so crowding changes them. A rate is the constant times each reactant's coverage, and a landing's is for one site at its dose's pressure. The bonds and the prefactor are rev-vdW-DF2's, and the prefactor goes with the electronic barrier at 300 °C. The lists of fastest steps rank only scissions, chosen transfers and desorption, and not additions or most other reverse steps, which may be faster.", "cycle": {"simulation": "rev-vdW-DF2's at 225 °C", "outcome": "self-limited growth", "its last cycle's balance for each Cu atom, to two figures, without traces but with side reactions, which an endless supply of gas can make huge": "Cu(acac)2(g) + 1.7 H2(g) + 2.8 O2(g) → Cu(s) + 0.97 Hacac(g) + 0.5 CH3C(O)CHO(g) + CH2CO(g) + 1.4 CO2(g) + 0.11 CO(g) + 2.7 H2O(g)", "route": "One closed route along that cycle's net flows, for one unit of Cu. Others run beside it, so its net reaction needn't be the balance. On balance this route takes up no O2.", "net": {"reaction": "Cu(acac)2(g) + H2(g) → Cu(s) + 2 Hacac(g)", "electronic energy, and free energy at 200, 300 and 400 °C with each gas at 1 bar, in eV": {"rev-vdW-DF2": [-1.27, -1.31, -1.34, -1.37], "r²SCAN+rVV10": [-1.03, -1.07, -1.11, -1.13], "optB88-vdW": [-1.07, -1.11, -1.14, -1.17], "RPBE": [-1.18, -1.22, -1.26, -1.28]}, "agreement": "The functionals agree on the sign at 300 °C, where they differ by up to 0.23 eV, or 19% of its mean size.", "by_other_methods": {"about": "Enthalpy at 298 K, partly from measurement. The gases and the solid's free atoms are in each method, in Gaussians, with rev-vdW-DF2's vibrations. The atoms condense by their elements' measured enthalpies of sublimation (CRC Handbook, 2000), and a compound forms from its elements in rev-vdW-DF2. It has no spin–orbit coupling, whose lowering of a heavy atom would put deposition further downhill. No rate or simulation uses it. Against the tabulated enthalpies of 12 reductions of gaseous halides and oxides by H₂, the mean absolute error was 0.46 eV (20% of the mean size) in ωB97M-V, 0.55 (23%) in ωB97M(2) and 0.35 (15%) in CCSD(T). So ωB97M-V missed our pass mark (0.5 eV and 15%). On the 26 reactions by which the slabs' methods were checked, the mean absolute error was 0.72 eV (21% of the mean size) in ωB97M-V, 0.85 (25%) in ωB97M(2) and 0.32 (9.4%) in CCSD(T). On the 3 that burn ligands, the mean absolute error was 1.68 eV (2.7% of the mean size) in ωB97M-V, 1.68 (2.7%) in ωB97M(2) and 0.32 (2.1%) in CCSD(T) (on the 1 that gave a value). No scored case had Rh or Ir.", "enthalpy_at_25_°C_eV": {"ωB97M-V": -0.87, "ωB97M(2)": -0.95}}}, "doses": [{"dose": "Cu(acac)2", "sum": "Cu(acac)2(g) + 2 H* → Cu(s) + 2 Hacac(g)", "steps": [{"step": "Cu(acac)2(g) → Cu(acac)2*", "rev-vdW-DF2": [-1.55, 0.0, 3.7, 3.7, 3.6], "r²SCAN+rVV10": [-2.0, 0.0, 3.7, 3.7, 3.6], "optB88-vdW": [-1.8, 0.0, 3.7, 3.7, 3.6], "RPBE": [0.94, 0.94, -11.4, -9.6, -8.2]}, {"step": "Cu(acac)2* → Cu(acac)* + acac*", "rev-vdW-DF2": [-0.04, 0.1, 11.4, 11.6, 11.7], "r²SCAN+rVV10": [-0.05, 0.1, 11.4, 11.6, 11.8], "optB88-vdW": [0.02, 0.11, 11.3, 11.5, 11.7], "RPBE": [-0.54, 0.0, 13.0, 13.1, 13.1], "bonds_at_the_saddle": "Cu–O 2.41 Å", "log10_prefactor": 12.5}, {"step": "Cu(acac)* → Cu* + acac*", "rev-vdW-DF2": [0.57, 0.67, 5.7, 7.0, 7.8], "r²SCAN+rVV10": [0.52, 0.65, 5.9, 7.1, 7.9], "optB88-vdW": [0.53, 0.62, 6.3, 7.4, 8.2], "RPBE": [0.96, 1.08, 1.3, 3.3, 4.7], "bonds_at_the_saddle": "Cu–O 2.54 Å", "log10_prefactor": 12.8}, {"step": "acac* + H* → Hacac*", "times": "2", "rev-vdW-DF2": [-0.1, 0.94, 4.2, 5.8, 7.0], "r²SCAN+rVV10": [0.28, 1.18, 1.6, 3.7, 5.2], "optB88-vdW": [-0.1, 0.99, 3.6, 5.4, 6.6], "RPBE": [-0.41, 1.01, 3.3, 5.1, 6.4], "bonds_at_the_saddle": "O–H 1.42 Å", "log10_prefactor": 14.1}, {"step": "Hacac* → Hacac(g)", "times": "2", "rev-vdW-DF2": [0.58, 0.58, 10.8, 11.7, 12.3], "r²SCAN+rVV10": [0.81, 0.81, 8.3, 9.7, 10.6], "optB88-vdW": [0.73, 0.73, 9.2, 10.4, 11.2], "RPBE": [-0.42, 0.0, 13.0, 13.1, 13.1], "log10_prefactor": 16.8}, {"step": "Cu* → Cu(s)", "reaction_energy_eV": {"rev-vdW-DF2": -0.81, "r²SCAN+rVV10": -0.97, "optB88-vdW": -0.76, "RPBE": -0.7}}]}, {"dose": "H2", "sum": "H2(g) → 2 H*", "steps": [{"step": "H2(g) → H2*", "rev-vdW-DF2": [-0.04, 0.0, 5.8, 5.7, 5.7], "r²SCAN+rVV10": [-0.05, 0.0, 5.8, 5.7, 5.7], "optB88-vdW": [-0.05, 0.0, 5.8, 5.7, 5.7], "RPBE": [0.02, 0.02, 5.8, 5.7, 5.7]}, {"step": "H2* → 2 H*", "rev-vdW-DF2": [-0.37, 0.55, 4.8, 5.6, 6.2], "r²SCAN+rVV10": [-0.67, 0.33, 7.1, 7.5, 7.7], "optB88-vdW": [-0.27, 0.67, 3.5, 4.6, 5.3], "RPBE": [-0.19, 0.75, 2.7, 3.9, 4.7], "bonds_at_the_saddle": "H–H 1.00 Å", "log10_prefactor": 10.4}]}]}, "competing_reactions": {"fastest_steps_of_each_reactant_and_ligand": {"Cu(acac)2*": [{"step": "Cu(acac)2* → Cu(acac)* + acac*", "values": "as above"}, {"step": "Cu(acac)2* + O* → Cu(CH3C(O)CHC(CH2)O)(acac)* + OH*", "rev-vdW-DF2": [-0.4, 0.4, 9.1, 9.6, 10.0], "r²SCAN+rVV10": [-0.64, 0.38, 9.3, 9.7, 10.1], "optB88-vdW": [-0.31, 0.46, 8.5, 9.1, 9.5], "RPBE": [0.02, 0.58, 7.3, 8.1, 8.7], "bonds_at_the_saddle": "C–H 1.43 Å, H–O 1.19 Å", "log10_prefactor": 13.1}, {"step": "Cu(acac)2* + H* → Cu(acac)* + Hacac*", "note": "Its top is the highest of several saddles.", "rev-vdW-DF2": [-0.14, 0.66, 5.8, 7.0, 7.9], "r²SCAN+rVV10": [0.23, 0.85, 3.8, 5.3, 6.4], "optB88-vdW": [-0.08, 0.69, 5.5, 6.7, 7.6], "RPBE": [-0.96, 0.73, 5.1, 6.4, 7.4], "bonds_at_the_saddle": "Cu–O 2.03 Å, O–H 1.48 Å", "log10_prefactor": 12.8}, {"step": "Cu(acac)2* → Cu(acac)2(g)", "rev-vdW-DF2": [1.55, 1.55, 1.6, 4.4, 6.4], "r²SCAN+rVV10": [2.0, 2.0, -3.2, 0.4, 2.9], "optB88-vdW": [1.8, 1.8, -1.0, 2.2, 4.5], "RPBE": [-0.94, 0.0, 13.0, 13.1, 13.1], "log10_prefactor": 18.0}], "O2*": [{"step": "O2* → 2 O*", "rev-vdW-DF2": [-2.51, 0.09, 12.3, 12.4, 12.5], "r²SCAN+rVV10": [-2.81, 0.12, 12.0, 12.2, 12.4], "optB88-vdW": [-2.51, 0.08, 12.4, 12.6, 12.6], "RPBE": [-2.35, 0.13, 11.9, 12.1, 12.3], "bonds_at_the_saddle": "O–O 1.74 Å", "log10_prefactor": 13.3}, {"step": "O2* → O2(g)", "rev-vdW-DF2": [0.99, 0.99, 6.3, 8.0, 9.2], "r²SCAN+rVV10": [1.16, 1.16, 4.5, 6.6, 8.0], "optB88-vdW": [1.06, 1.06, 5.6, 7.4, 8.7], "RPBE": [0.18, 0.18, 13.0, 13.1, 13.1], "log10_prefactor": 16.8}], "H2*": [{"step": "H2* → H2(g)", "rev-vdW-DF2": [0.04, 0.04, 11.2, 11.1, 11.0], "r²SCAN+rVV10": [0.05, 0.05, 11.1, 11.1, 11.0], "optB88-vdW": [0.05, 0.05, 11.1, 11.0, 11.0], "RPBE": [-0.02, 0.0, 11.9, 11.6, 11.5], "log10_prefactor": 11.4}, {"step": "H2* → 2 H*", "values": "as above"}], "acac*": [{"step": "acac* + O* → CH3C(O)CHC(CH2)O* + OH*", "rev-vdW-DF2": [-0.13, 0.46, 8.0, 8.6, 9.1], "r²SCAN+rVV10": [-0.33, 0.42, 8.5, 9.0, 9.4], "optB88-vdW": [-0.01, 0.51, 7.5, 8.2, 8.7], "RPBE": [0.37, 0.72, 5.2, 6.3, 7.1], "bonds_at_the_saddle": "C–H 1.44 Å, H–O 1.20 Å", "log10_prefactor": 12.7}, {"step": "acac* → CH3C(O)CHC(CH2)O* + H*", "rev-vdW-DF2": [0.44, 1.16, 1.4, 3.2, 4.5], "r²SCAN+rVV10": [0.18, 1.05, 2.5, 4.1, 5.3], "optB88-vdW": [0.57, 1.29, -0.1, 2.0, 3.5], "RPBE": [0.95, 1.57, -3.0, -0.4, 1.4], "bonds_at_the_saddle": "C–H 1.68 Å", "log10_prefactor": 13.4}, {"step": "acac* → CH3C(CH)O* + CH3CO*", "rev-vdW-DF2": [1.1, 1.28, -0.8, 1.4, 3.1], "r²SCAN+rVV10": [1.03, 1.26, -0.6, 1.6, 3.2], "optB88-vdW": [1.2, 1.38, -1.9, 0.6, 2.3], "RPBE": [1.09, 1.5, -3.2, -0.5, 1.4], "bonds_at_the_saddle": "C–C 2.19 Å", "log10_prefactor": 12.7}]}, "the_precursor_alone": {"about": "One dose and purge of the precursor on the clean face at 400 °C, in rev-vdW-DF2's simulation.", "gases_given_off_less_taken_up_per_nm2": {"CH2CO(g)": 6.4, "Cu(acac)2(g)": -5.8, "Hacac(g)": 5.2, "H2O(g)": 2.4, "CH3CCH(g)": 2.2, "H2(g)": 0.94, "CO(g)": 0.016}, "left_on_each_nm2": {"CH3C(C)O*": 2.9, "CH2CC*": 1.2, "O*": 1.1, "CH3CC*": 0.085, "CH3C(CH)O*": 0.054}, "one_of_its_routes": "Cu(acac)2(g) → Cu(s) + 4/3 Hacac(g) + 2/3 CH3C(C)O* + 2/3 CH2CO(g)", "steps": [{"step": "Cu(acac)2(g) → Cu(acac)2*", "values": "as above"}, {"step": "Cu(acac)2* → Cu(acac)* + acac*", "values": "as above"}, {"step": "Cu(acac)* → Cu* + acac*", "values": "as above"}, {"step": "acac* → CH3C(O)CHC(CH2)O* + H*", "times": "2/3", "values": "as above"}, {"step": "CH3C(O)CHC(CH2)O* → CH3C(CH)O* + CH2CO*", "times": "2/3", "rev-vdW-DF2": [1.32, 1.32, 0.9, 3.3, 5.0], "r²SCAN+rVV10": [1.51, 1.53, -1.4, 1.4, 3.3], "optB88-vdW": [1.31, 1.31, 1.2, 3.5, 5.2], "RPBE": [0.72, 0.98, 4.5, 6.2, 7.5], "bonds_at_the_saddle": "C–C 2.54 Å", "log10_prefactor": 14.9}, {"step": "CH3C(CH)O* → CH3C(C)O* + H*", "times": "2/3", "rev-vdW-DF2": [0.83, 1.45, -0.7, 1.8, 3.5], "r²SCAN+rVV10": [0.8, 1.48, -1.0, 1.5, 3.3], "optB88-vdW": [0.87, 1.5, -1.2, 1.3, 3.1], "RPBE": [0.86, 1.53, -1.5, 1.1, 2.9], "bonds_at_the_saddle": "C–H 1.86 Å", "log10_prefactor": 14.5}, {"step": "acac* + H* → Hacac*", "times": "4/3", "values": "as above"}, {"step": "Hacac* → Hacac(g)", "times": "4/3", "values": "as above"}, {"step": "CH2CO* → CH2CO(g)", "times": "2/3", "rev-vdW-DF2": [0.39, 0.39, 12.1, 12.6, 13.0], "r²SCAN+rVV10": [0.55, 0.55, 10.4, 11.2, 11.8], "optB88-vdW": [0.42, 0.42, 11.7, 12.3, 12.7], "RPBE": [-0.16, 0.0, 13.0, 13.1, 13.1], "log10_prefactor": 16.0}, {"step": "Cu* → Cu(s)", "values": "as above"}]}, "by_thermodynamics": {"about": "Each reactant's most favourable overall reaction by itself or with the film, whatever its rate, among the calculated solids and this network's gases, by rev-vdW-DF2's free energy at 300 °C.", "Cu(acac)2": {"reaction": "Cu(acac)2(g) → Cu(s) + 9/2 C(s) + 2 CO2(g) + 7/2 CH4(g)", "electronic energy, and free energy at 200, 300 and 400 °C with each gas at 1 bar, in eV": {"rev-vdW-DF2": [-3.47, -6.43, -6.98, -7.52], "r²SCAN+rVV10": [-3.21, -6.17, -6.73, -7.27], "optB88-vdW": [-3.44, -6.4, -6.96, -7.5], "RPBE": [-3.61, -6.57, -7.13, -7.67]}, "agreement": "The functionals agree on the sign at 300 °C, where they differ by up to 0.40 eV, or 6% of its mean size."}, "O2": {"reaction": "4 Cu(s) + O2(g) → 2 Cu2O(s)", "electronic energy, and free energy at 200, 300 and 400 °C with each gas at 1 bar, in eV": {"rev-vdW-DF2": [-2.82, -2.08, -1.93, -1.79], "r²SCAN+rVV10": [-2.95, -2.21, -2.06, -1.92], "optB88-vdW": [-3.21, -2.47, -2.33, -2.18], "RPBE": [-1.99, -1.24, -1.1, -0.95]}, "agreement": "The functionals agree on the sign at 300 °C, where they differ by up to 1.23 eV, or 66% of its mean size."}, "H2": "none"}, "decomposition_in_the_gas": {"method": "Single points in Gaussian bases in our DFT code, on PBE0-D3(BJ) structures, for the single steps that a search with the learned potential OrbMol-v2 found likeliest. Saddles have transition-state theory's rates, and bonds that break without one a ceiling, from rejoining at every collision. The rates are for 10 Pa of the vapour in 100 Pa of N2, and are forward ones alone, so less is lost where the products rejoin. Surfaces, chains and routes of several steps aren't counted, and can be far faster. Against 5 measured rates of silanes' and aluminium alkyls' eliminations at high pressure, the rates were off by a mean factor of 18.1 in ωB97M-V, 19.8 in PBE0-D3(BJ) and 86.0 in r²SCAN-D4. As free-energy barriers, in ωB97M-V, 8 differences between them of over 0.2 eV (0.68 on average) were 29% off, and 100% had the right sign. So ωB97M-V missed our pass mark (tenfold, with differences under 50% off and 85% right in sign). No transition metal's rate was checked, nor the slowing at low pressure. These rates aren't in the simulation.", "Cu(acac)2": {"fastest_at_400_°C": "Cu(acac)2 → Cu(acac) + acac", "log10 of a ceiling on the calculated channels' forward rate per second at 200, 300 and 400 °C": {"ωB97M-V": [-11.2, -6.0, -2.1], "PBE0-D3(BJ)": [-11.6, -6.8, -3.0], "r²SCAN-D4": [-8.2, -4.2, -1.4], "ωB97M(2)": [-9.2, -4.1, -0.4]}}, "O2": {"fastest_at_400_°C": "O2 → 2 O", "log10 of a ceiling on the calculated channels' forward rate per second at 200, 300 and 400 °C": {"ωB97M-V": [-48.3, -38.7, -32.0], "PBE0-D3(BJ)": [-49.1, -39.4, -32.5], "r²SCAN-D4": [-51.4, -41.2, -34.1], "ωB97M(2)": [-47.9, -38.4, -31.7], "CCSD(T)": [-45.8, -36.6, -30.2]}}, "H2": {"fastest_at_400_°C": "H2 → 2 H", "log10 of a ceiling on the calculated channels' forward rate per second at 200, 300 and 400 °C": {"ωB97M-V": [-39.8, -31.6, -25.8], "PBE0-D3(BJ)": [-38.0, -30.1, -24.5], "r²SCAN-D4": [-39.4, -31.3, -25.6], "ωB97M(2)": [-39.8, -31.6, -25.8], "CCSD(T)": [-40.2, -31.9, -26.1]}}}}, "simulated_growth": {"about": "Simulated every 25 °C. Growth is the metal's atoms a nm² in the last cycle, and counts from 0.15. It's unlimited, as in chemical vapour deposition, if it's over 30 or if a dose of the precursor by itself still deposits over a quarter as much after 200 to 1,900 s of it, on the shared steps, which lack any traps or routes that this cycle's add. That deposit may then still be changing, by tenfold or more. What one reactant deposits otherwise is named at about that share, and etching is a net loss of the metal. Such rates assume an endless supply of gas. Self-limited growth needn't be saturated, since the cycle may clear the residues that stop a reactant by itself. A window is where growth is self-limited, the metal's share of the deposit is within 9 at.% of the film's, the precursor doesn't go on depositing with its residues, and no foreign solid is named. One is named only if it's favoured at the end of every dose (in unlimited growth, of the precursor's), among the elements and the incomplete set of compounds, nearly all binary, that were calculated. The face also has to hold over one atom a nm² of each of its foreign elements, even if only in whole ligands, so a solid may be favoured within a window too. Of several, the one that gains most for each of its atoms is named, though another may be more stable. Where the cycles swing, and no solid passes that test in all of them, one that passes it in over half of them is named. Wherever growth passed those tests as self-limited, up to five cycles were also run with the precursor's dose 100 times as long, and likewise with that of any co-reactant with Al or Zn. The precursor's part of a deposit is its metal, and that co-reactant's is all the rest. Unless that part was then under 4.5 atoms a nm², or under 7.5 times the usual growth, whole runs followed with the dose 10 and 100 times as long, and one that swings gives its mean. A rise from one length to the next is steep if each usual dose's length adds over 0.15 atoms a nm², and over a quarter of the usual growth. Growth doesn't count as self-limited where that part passes 45 atoms a nm² (80 for the precursor on a metal, with a co-reactant of Si or B, or with one of Al or Zn where the precursor alone deposits under 0.15) with or after a steep rise, even if it then levels off. Where the hundredfold dose gave under 45, but over 13.5 and over 22.5 times the usual growth, a dose 1,000 times as long was run too, which counts only if its own rise is steep. All those runs start from the clean face, which a longer dose can poison sooner, so a rise can be missed. The amounts are given up to 400 °C, and not for the further runs. All four functionals put every checked deposition from a halide, a carbonyl or RuO4 too far uphill, by about half of its enthalpy's mean size, so a lack of growth, or etching, may be false even where they agree.", "doubt": "At 300 to 325 °C in rev-vdW-DF2; 300 to 350 °C in r²SCAN+rVV10; 325 to 350 °C in optB88-vdW the deposit rises in step with the precursor's dose, though the precursor alone deposits almost nothing. That run has only the shared steps, and may crowd the precursor's own O, N or Si differently, so either result may be false. As the precursor lands, a ligand already lets go of much of its hold on the metal, so its binding includes that, and its first barriers aren't those of the whole molecule. Whether a search finds such a form is partly chance, and can make similar precursors' binding differ by over 2 eV. The precursor's carbon has no sink in the model's main runs, so any that stays shuts the face, and limits the growth by assumption. A lack of deposition by the precursor alone, or a window's upper end, is therefore no sign that it's stable. In the other limit, if its carbon can also become graphite with no barrier, which may be too easy, the precursor alone first goes on depositing at 450 °C in rev-vdW-DF2. Only bare C atoms and chains become graphite, so any other fragments can jam the face, and delay that by over 100 K. Near or below the simulated amounts of O*, DFT's layers rebuild the face or react, so their saturation is unsure, and a real face may go on reacting.", "rev-vdW-DF2": {"outcomes": {"50 °C": "no growth of Cu, with solid CuO favoured", "75 °C": "self-limited growth, with solid C favoured", "100 to 275 °C": "self-limited growth", "300 to 325 °C": "growth; the deposit rises steeply with a longer dose of Cu(acac)2, to several layers", "350 to 650 °C": "unlimited growth, with solid C favoured"}, "°C": [100, 150, 200, 250, 300, 350, 400], "Cu in a cycle": [2.7, 2.0, 3.6, 5.5, 11, 68, 490], "Cu from the precursor alone, with no sink for its carbon": [0, 0.023, 0, 0, 0, 0.013, 0], "Cu from the precursor alone, if its residues can form solids, and its carbon graphite, with no barrier": [0, 0.023, 0, 0, 0, 0.013, 0], "atoms a nm² in a cycle with longer doses of Cu(acac)2": {"275 °C": {"times as long": [1, 10, 100], "Cu": [6.5, 20, 150]}, "300 °C": {"times as long": [1, 10, 100], "Cu": [11, 63, 580]}, "325 °C": {"times as long": [1, 10, 100], "Cu": [25, 200, 2000]}}, "C left in broken ligands by its first dose": [0.7, 4.1, 11, 17, 17, 14, 13], "at_50_°C_where_the_cycles_give_no_growth": {"left_on_each_nm2": {"O*": 8.7, "CH3C(O)O*": 2.1, "CuO(acac)*": 1.4}, "most_limiting_step": "Cu(acac)* + O* → Cu(CH3C(O)CHC(CH2)O)* + OH*, in the dose and purge of Cu(acac)2. Its barrier on the bare face is 0.64 eV. Made ten times faster both ways, it raises the growth a few cycles later from 0.00019 to 0.0018, the most of 35 tried that pile up no residue. Over the last 20 of 200 more cycles the mean growth is 0.00042 with that haste, and 0.00024 without."}}, "r²SCAN+rVV10": {"outcomes": {"50 °C": "no growth of Cu, with solid CuO favoured", "75 °C": "no growth of Cu, with solid C favoured", "100 °C": "self-limited growth, with solid C favoured", "125 to 275 °C": "self-limited growth", "300 to 350 °C": "growth; the deposit rises steeply with a longer dose of Cu(acac)2, to several layers", "375 to 650 °C": "unlimited growth, with solid C favoured"}, "°C": [100, 150, 200, 250, 300, 350, 400], "Cu in a cycle": [0.3, 1.8, 1.9, 2.2, 3.9, 15, 99], "Cu from the precursor alone, with no sink for its carbon": [0, 0, 0.015, 0, 0, 0, 0.0055], "Cu from the precursor alone, if its residues can form solids, and its carbon graphite, with no barrier": [0, 0, 0.015, 0, 0, 0, 0.0079], "atoms a nm² in a cycle with longer doses of Cu(acac)2": {"275 °C": {"times as long": [1, 10, 100], "Cu": [2.9, 5.9, 34]}, "300 °C": {"times as long": [1, 10, 100], "Cu": [3.9, 15, 120]}, "325 °C": {"times as long": [1, 10, 100], "Cu": [6.8, 43, 400]}, "350 °C": {"times as long": [1, 10, 100], "Cu": [15, 130, 1200]}}, "where_the_layer_swings_from_cycle_to_cycle_so_that_the_last_ones'_mean_is_given": "50 °C", "C left in broken ligands by its first dose": [6.8, 13, 16, 13, 17, 17, 16], "at_75_°C_where_the_cycles_give_no_growth": {"left_on_each_nm2": {"CH3C(O)O*": 6.0, "O*": 4.5, "H*": 1.5}, "most_limiting_step": "CH2C(O)O* → CO2* + CH2*, in the dose and purge of O2. Its barrier on the bare face is 1.25 eV. Made ten times faster both ways, it raises the growth a few cycles later from 0.1 to 0.16, the most of 30 tried that pile up no residue. Over the last 20 of 200 more cycles the mean growth is 0.16 with that haste, and 0.1 without."}}, "optB88-vdW": {"outcomes": {"50 °C": "no growth of Cu, with solid CuO favoured", "75 °C": "no growth of Cu, with solid C favoured", "100 to 300 °C": "self-limited growth", "325 to 350 °C": "growth; the deposit rises steeply with a longer dose of Cu(acac)2, to several layers", "375 to 650 °C": "unlimited growth, with solid C favoured"}, "°C": [100, 150, 200, 250, 300, 350, 400], "Cu in a cycle": [2.9, 2.9, 3.0, 4.4, 5.8, 16, 100], "Cu from the precursor alone, with no sink for its carbon": [0, 0.022, 0, 0, 0, 0.019, 0.014], "Cu from the precursor alone, if its residues can form solids, and its carbon graphite, with no barrier": [0, 0.022, 0, 0, 0, 0.022, 0.019], "atoms a nm² in a cycle with longer doses of Cu(acac)2": {"300 °C": {"times as long": [1, 10, 100], "Cu": [5.8, 13, 84]}, "325 °C": {"times as long": [1, 10, 100], "Cu": [8.1, 36, 310]}, "350 °C": {"times as long": [1, 10, 100], "Cu": [16, 110, 1100]}}, "earlier_cycles_that_did_grow_where_the_last_doesn't,_if_ten_or_more": {"75 °C": 15}, "C left in broken ligands by its first dose": [0.034, 0.45, 4.9, 16, 17, 15, 12], "at_75_°C_where_the_cycles_give_no_growth": {"left_on_each_nm2": {"O*": 8.8, "CH3C(O)O*": 5.6, "CuO(acac)*": 0.2}, "most_limiting_step": "CH2C(O)O* → CO2* + CH2*, in the dose and purge of O2. Its barrier on the bare face is 1.11 eV. Made ten times faster both ways, it raises the growth a few cycles later from 0.088 to 2, the most of 24 tried that pile up no residue. Over the last 20 of 200 more cycles the mean growth is 2.2 with that haste, and 0.088 without."}}, "RPBE": {"outcomes": {"50 to 200 °C": "no growth of Cu, with solid Cu2O favoured", "225 to 650 °C": "no growth of Cu"}, "°C": [100, 150, 200, 250, 300, 350, 400], "Cu in a cycle": [0, 0, 0, 0, 0, 0, 0], "Cu from the precursor alone, with no sink for its carbon": [0, 0, 0, 0, 0, 0, 0], "Cu from the precursor alone, if its residues can form solids, and its carbon graphite, with no barrier": [0, 0, 0, 0, 0, 0, 0], "C left in broken ligands by its first dose": [0, 0, 0, 0, 0, 0, 0], "at_400_°C_where_the_cycles_give_no_growth": {"left_on_each_nm2": {}}}, "rev-vdW-DF2, if every adsorbate crowds every other": {"50 to 175 °C": "no growth of Cu, with solid CuO favoured", "200 to 225 °C": "no growth of Cu, with solid C favoured", "250 °C": "self-limited growth, with solid C favoured", "275 °C": "self-limited growth", "300 to 350 °C": "no growth of Cu, with solid CuO favoured", "375 to 650 °C": "unlimited growth, with solid C favoured"}}, "one_simulated_cycle": {"about": "Cycle 3 of rev-vdW-DF2's simulation at 225 °C, on each nm². Only the largest amounts are given.", "doses": [{"dose": "Cu(acac)2", "gases_given_off_less_taken_up": {"CH2CO(g)": 5.5, "Cu(acac)2(g)": -5.3, "Hacac(g)": 5.2, "H2O(g)": 2.2, "CO(g)": 0.58, "CH3CCH(g)": 0.091, "C2H2(g)": 0.069}, "left_after_its_purge": {"CH3C(CH)O*": 2.6, "CH3CC*": 2.1, "C2*": 0.31, "CHC*": 0.2}}, {"dose": "O2", "gases_given_off_less_taken_up": {"O2(g)": -15, "CO2(g)": 7.3, "H2O(g)": 3.3, "CH3C(O)CHO(g)": 2.6, "CO(g)": 0.014}, "left_after_its_purge": {"O*": 8.9, "CH3C(C)O*": 0.093}}, {"dose": "H2", "gases_given_off_less_taken_up": {"H2(g)": -8.8, "H2O(g)": 8.8, "CH3C(O)CHO(g)": 0.093}, "left_after_its_purge": {}}]}, "simulated_window_up_to_400_°C": {"rev-vdW-DF2": "100 to 275 °C", "r²SCAN+rVV10": "125 to 275 °C", "optB88-vdW": "100 to 300 °C", "RPBE": "none", "agreement": "The functionals disagree on whether there is one.", "rev-vdW-DF2, if every adsorbate crowds every other": "275 °C", "what the precursor's own deposition leaves of each window if its carbon can also become graphite with no barrier": {"rev-vdW-DF2": "100 to 275 °C", "r²SCAN+rVV10": "125 to 275 °C", "optB88-vdW": "100 to 300 °C"}, "solids_within_a_cycle": "At 225 °C rev-vdW-DF2 favours solid C after Cu(acac)2, by 1.21 eV an atom; and CuO after O2, by 0.36 eV an atom. The model keeps such atoms on top, for another dose to remove, so a real film may be less pure, or that solid.", "self-limited growth, without the window's other conditions": {"rev-vdW-DF2": "75 to 275 °C", "r²SCAN+rVV10": "100 to 275 °C", "optB88-vdW": "100 to 300 °C", "RPBE": "none"}}}